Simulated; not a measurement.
{"formula": "Ra3PbSe4", "space_group": "Cmmm", "property": "spin–orbit splittings at the band edges", "method": {"name": "r²SCAN with spin–orbit coupling", "program": "dft", "known_error": "In our tests on 11 semiconductors with no atom heavier than tellurium, r²SCAN's split-off energies were typically 5% under the measured ones (in Carrier and Wei, arXiv:cond-mat/0403409), while its gaps are usually too narrow, and its spin splittings have had only one test against measurement (Sakano et al., arXiv:1205.3005)."}, "notes": ["The bands, and so the gap, were made self-consistent with spin–orbit coupling, with no atom moved.", "The crystal has an inversion, which with time reversal keeps every level twofold, so no band's spins are split.", "Coordinates of k are in the reciprocal axes of the conventional cell.", "The remaining notes are on the crystal's structure and ground state.", "Nearly all the compounds of Ra from which the hull is built are copies of like elements' compounds, so a missing competing phase is likelier than usual.", "The gap in r²SCAN+rVV10 is typically 20 to 30% too narrow, by our tests.", "With spin–orbit coupling a gap in r²SCAN+rVV10 is usually too narrow, so it needn't be nearer the real one than the gap without."], "structure": {"cell": {"a": 9.387, "b": 13.277, "c": 4.709}, "sites": [["Ra", "2a", 0, 0, 0], ["Ra", "4f", 0.25, 0.25, 0.5], ["Pb", "2b", 0.5, 0, 0], ["Se", "4h", 0.2635, 0, 0.5], ["Se", "4i", 0, 0.2574, 0]], "relaxed_in": "r²SCAN+rVV10", "starting_structure": "a guess, made by putting other elements into another crystal's structure, with its cell estimated from like compounds, by learned potentials and a fit to DFT's volumes"}, "values": {"r²SCAN_gap_without_the_coupling_eV": 2.52, "r²SCAN_gap_with_the_coupling_eV": 2.0, "valence_top_at": "zone-boundary point k = (0, 1, 0.5)", "conduction_bottom_at": "zone-boundary point k = (0.5, 0.5, 0)", "valence_spin_splitting_meV": 0, "valence_spin_splitting_coefficient_α_eV_Å": 0, "conduction_spin_splitting_meV": 0, "conduction_spin_splitting_coefficient_α_eV_Å": 0}, "ground_state": {"method": "r²SCAN+rVV10", "program": "dft", "energy_above_hull_meV_per_atom": 34, "magnetic_order": "none"}, "notes_on_the_results": {"notes": ["Without the coupling, the valence edge at the zone-boundary point k = (0.5, 0.5, 0.5) has three levels within 363 meV. With it, the second pair of levels there lies 304 meV lower than the first, and the third 475 meV lower. The closest fit to one threefold level has a split-off energy of 219 meV. That doesn't count as a value, since levels so far apart may be unrelated, and fit by chance.", "Without the coupling, the conduction edge at the zone-boundary point k = (0.5, 0.5, 0) has three levels within 1.17 eV. With it, the second pair of levels there lies 1.21 eV higher than the first, and the third 1.59 eV higher. The closest fit to one threefold level has a split-off energy of 944 meV. That doesn't count as a value, since levels so far apart may be unrelated, and fit by chance."]}, "run_times": {"this_property": ["r²SCAN single point, 2 runs (8 atoms): 7 s (32 k-points) and 12 s (120 k-points) on 4 vCPUs (AMD EPYC).", "r²SCAN single point with band energies, 2 runs (8 atoms, 32 k-points): 20 s (bands at 80 k-points) and 22 s (bands at 65 k-points) on 4 vCPUs (AMD EPYC).", "r²SCAN+SOC single point with band energies (8 atoms, 32 k-points, with a search for the band edges over many further k-points): 2.1 min on 16 vCPUs (AMD EPYC).", "Together these used 38 vCPU-minutes."]}}